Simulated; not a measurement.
{"step": "RhCl(PF3)2* + B* → Rh(PF3)2* + BCl*", "face": "Rh(100)", "about": "Part of a network of reactions for the thermal atomic layer deposition of Rh on itself. The slab was cut from the crystal at rev-vdW-DF2's lattice (a = 3.811 Å), and is 7.6 Å thick, with its lowest 60% of atoms held. In rev-vdW-DF2 its surface energy is 14% above that of the lowest face that was tried, (111). In rev-vdW-DF2's tests of this slab with Cl, CO and an adatom, a finer k-mesh than the energies' moved an energy of adsorption by up to 0.01 eV (0.6%), a wider cell (where the site was the same) by 0.007 eV (0.4%), and more held layers by 0.02 eV (1.1%), where the percentages are of those energies' mean size.", "method": "Plane-wave PAW DFT in our DFT code. rev-vdW-DF2 made the structures and vibrations, from starts that learned potentials proposed, and r²SCAN+rVV10, optB88-vdW and RPBE are single points on those structures. optB88-vdW is close kin to rev-vdW-DF2, so their agreement shows little, and RPBE has no dispersion, so it binds large fragments too weakly. A star marks what is adsorbed. Each fragment is alone in its cell on a clean face, where a film that grows is crowded and rough. Energies are electronic, with no zero-point energy unless they say so. The slab is Rh125, with its lowest 75 atoms held, in a cell of 1.82 nm² by 25 Å, with a dipole correction. Its k-mesh is 2×2 shifted for structures and 3×3 shifted for energies, which are extrapolated from a Gaussian smearing of 0.2 eV. Each energy had a search for lower electronic states. rev-vdW-DF2's also tested for a magnet, and the other methods have spin only where it found one. Wavenumbers are with the slab held still, so by the reduced mass the stretch of a bond to one of its atoms is too low, by up to about half where that atom is much the lighter. Reactants and products are each at their lowest found, and apart, from runs that aren't among those timed here. For a metal complex that any cycle doses, a whole silane, H2, O2, O3 and N2O, that is only among the forms in which it lands from the gas. Atoms count as bonded within 1.22 times the sum of their covalent radii plus 0.1 Å, and hollows of different stacking aren't told apart.", "search": "The learned potential PET-MAD began 18 scans and 40 guesses with the bonds half made, and refined the lowest, which it also tried at 24 other places. Another learned potential climbed from 32 copies of the lowest tops. A second search began from a low pose of RhCl(PF3)2* that DFT had relaxed. DFT tried 4 of the lowest paths, and a lower one may exist. Moves between sites and conformers are taken to be faster than the step. One calculator jumped between all these structures, which is the likely cause of any warning on its trajectory's energy.", "known_errors": ["Against 15 barriers of small molecules on Ru, Rh, Ir and NiAl, derived from measurements (three are those of functionals that match molecular beams, one of them RPBE), the mean absolute error was 0.41 eV (46% of the mean size) in rev-vdW-DF2, 0.50 (55%) in r²SCAN+rVV10, 0.35 (39%) in optB88-vdW and 0.16 (18%) in RPBE. On average rev-vdW-DF2 put the 7 from the gas 0.56 eV (77%) too low, the 5 splittings on the surface 0.29 eV (31%) too low and the 3 recombinations 0.28 eV (22%) too high. In rev-vdW-DF2, 29 differences between them of over 0.2 eV (0.87 on average) were 58% off, and 86% had the right sign. So rev-vdW-DF2 missed our pass mark (0.2 eV and 25%, with differences under 50% off and 85% right in sign). RPBE met it. Trends between faces are barely tested. No measured case had a halogen, a precursor or a large ligand, or was on Mo or a silicide.", "In all 26 whole reactions that were checked against tabulated enthalpies (of metal halides, carbonyls and RuO₄), all four methods put the way from the gaseous precursor to the film too far uphill, by a mean 1.6 to 1.9 eV a molecule (47% to 57% of the mean size). Their spread doesn't show this error, and how it's shared among the steps is unknown.", "A random 162 steps were searched again on PET-MAD alone, about three times as hard and from another seed. In rev-vdW-DF2 its top was over 0.1 eV lower (about 14% of a typical barrier) in 24, and that much higher in 11. Only 10 of the lower ones were converged saddles that lead to the products, and those were at most 0.5 eV lower.", "As a test of the program alone, VASP made r²SCAN+rVV10 single points on the same structures for 1099 steps of smaller fragments without spin. Its barriers differed from our DFT code's by a mean 0.004 eV (0.6% of their mean size), and by at most 0.03."], "outcome": "The top is a saddle that was converged on DFT's forces, with a negative curvature along its mode. DFT relaxations from its two sides gave the structures before and after it. Those could stop at 0.05 eV/Å, so either may be a shelf and no true minimum.", "top_above_the_reactants_eV": {"r²SCAN+rVV10": 1.17, "optB88-vdW": 0.91, "RPBE": 0.75}, "reaction_energy_eV": {"rev-vdW-DF2": 0.35, "r²SCAN+rVV10": 0.41, "optB88-vdW": 0.37, "RPBE": 0.4, "range": "0.06 eV, 16% of their mean size (0.06 eV without RPBE)", "signs": "agree"}, "rates": {"about": "By transition-state theory, at kT/h over the highest in free energy of the top and the two sides, with no tunnelling, diffusion or count of equivalent paths. Where two fragments meet, a constant is per site, and is to be multiplied by both coverages. The adsorbate's atoms vibrate harmonically on a rigid slab, with imaginary modes and those under 50 cm⁻¹ raised to that, which understates the entropy of what is loosely bound.", "°C": [200, 300, 400], "forward": {"rev-vdW-DF2_zero_point_change_to_the_top_eV": -0.01, "rev-vdW-DF2_prefactor_over_the_top_at_300_°C_per_s": "3.7e+12", "log10_rate_constant_per_s": {"rev-vdW-DF2": [2.9, 4.6, 5.8], "r²SCAN+rVV10": [0.2, 2.3, 3.9], "optB88-vdW": [2.9, 4.6, 5.8], "RPBE": [4.7, 6.1, 7.0], "range": [4.5, 3.8, 3.1], "range_without_RPBE": [2.7, 2.3, 1.9]}}, "backward": {"rev-vdW-DF2_zero_point_change_to_the_top_eV": 0.02, "rev-vdW-DF2_prefactor_over_the_top_at_300_°C_per_s": "8.1e+12", "log10_rate_constant_per_s": {"rev-vdW-DF2": [6.6, 7.7, 8.5], "r²SCAN+rVV10": [4.5, 6.0, 7.0], "optB88-vdW": [6.9, 7.9, 8.7], "RPBE": [8.9, 9.6, 10.1], "range": [4.4, 3.6, 3.1], "range_without_RPBE": [2.4, 1.9, 1.7]}}}, "in_rev-vdW-DF2": {"apart": {"RhCl(PF3)2*": "Rh to 4 Rh; Cl to 2 Rh; P to 1 Rh", "B*": "B to 5 Rh", "Rh(PF3)2*": "Rh to 4 Rh; P to 2 Rh (×2)", "BCl*": "B to 4 Rh"}, "along_the_path": {"before": {"eV_against_the_top_on_the_structures_mesh": -0.33, "parting_Rh1–Cl2_Å": 2.42, "forming_Cl2–B11_Å": 2.98, "bonded": "Rh to 4 Rh; Cl to 1 Rh; B to 5 Rh"}, "top": {"eV_against_the_top_on_the_structures_mesh": 0.0, "parting_Rh1–Cl2_Å": 2.74, "forming_Cl2–B11_Å": 2.18, "bonded": "Rh to 4 Rh; Cl to 1 Rh; B to 5 Rh"}, "after": {"eV_against_the_top_on_the_structures_mesh": -0.46, "parting_Rh1–Cl2_Å": 4.07, "forming_Cl2–B11_Å": 1.78, "bonded": "Rh to 4 Rh; B to 4 Rh"}}, "at_the_top": {"bonds_to_the_slab_Å": {"Rh1–Rh(s)": [2.62, 2.68, 2.71, 2.71], "Cl2–Rh(s)": [2.48], "B11–Rh(s)": [2.05, 2.08, 2.08, 2.08, 2.55]}, "own_bonds_Å": {"Rh1–Cl2": 2.74, "Rh1–P4": 2.19, "F3–P4": 1.58, "P4–F5": 1.58, "P4–F6": 1.58, "Rh1–P8": 2.19, "F7–P8": 1.58, "P8–F9": 1.58, "P8–F10": 1.58, "Cl2–B11": 2.18}, "bader_charge_e": -0.09, "bader_charges_e": {"Rh1": -0.06, "Cl2": -0.4, "F3": -0.8, "P4": 2.42, "F5": -0.81, "F6": -0.79, "F7": -0.8, "P8": 2.42, "F9": -0.81, "F10": -0.79, "B11": 0.33}, "work_function_eV": {"clean": 5.37, "with_it": 5.55}, "d_band_centre_of_the_bonded_atoms_when_clean_eV": -1.77, "largest_move_of_a_slab_atom_Å": 0.12, "wavenumbers_cm-1": "166i 17 29 32 40 41 52 69 77 99 123 163 174 180 189 207 238 256 276 326 336 354 362 481 490 492 540 785 799 800 813 817 838", "structure_Å": "Rh1 0.00 0.00 1.93; Cl2 -1.90 1.89 2.49; F3 1.94 2.31 3.25; P4 1.66 0.76 3.14; F5 3.14 0.26 2.92; F6 1.59 0.46 4.69; F7 -2.32 -1.95 3.23; P8 -0.77 -1.65 3.13; F9 -0.26 -3.14 2.93; F10 -0.50 -1.57 4.69; B11 -2.80 2.80 0.72; Rh(s) 1.28 -1.28 0.04; Rh(s) 1.30 1.45 0.04; Rh(s) -1.45 -1.30 0.04; Rh(s) -1.39 1.40 0.11; Rh(s) -2.78 2.78 -1.82; Rh(s) -4.19 1.41 0.06; Rh(s) -4.18 4.18 0.09; Rh(s) -1.40 4.19 0.06"}}, "notes": ["Whatever has over nine atoms other than H is in a wider cell than the rest. Each energy is taken against its own cell's clean slab."], "doubts": ["Some of these results are doubtful; see the notes after them."], "notes_on_the_results": {"doubts": ["RhCl(PF3)2* is 0.17 eV higher in rev-vdW-DF2 in the lowest pose found with no bond past the usual limit.", "Rh(PF3)2* has a ligand that touches its Rh only by another atom than the usual P, which is 3.09 Å away.", "Rh(PF3)2* has a ligand that touches its Rh only by another atom than the usual P, which is 3.09 Å away."]}, "run_times": ["a search for a fragment's poses with the learned potential PET-MAD (135 atoms): 3,887 s on 16 vCPUs (Intel Xeon).", "a search for a step's saddles with the learned potential PET-MAD, 2 runs (136 atoms): 2,391 to 2,638 s each on 16 vCPUs (AMD EPYC).", "rev-vdW-DF2 search for a saddle and its ends in our DFT code, with the learned potential PET-MAD choosing the steps, 5 runs (136 atoms): 2,357 to 30,774 s each on 16 vCPUs (AMD EPYC, Intel Xeon).", "rev-vdW-DF2 relaxation of a slab in our DFT code (125 atoms): 209 s on 16 vCPUs (Intel Xeon).", "a run of our DFT code that needed more memory, 2 runs (125 to 136 atoms): 386 to 912 s each on 16 vCPUs (Intel Xeon).", "rev-vdW-DF2 single point on a slab in our DFT code, with a search for lower electronic states, 2 runs (125 to 136 atoms): 768 to 1,073 s each on 32 vCPUs (Intel Xeon).", "r²SCAN+rVV10 single point on a slab in our DFT code, with a search for lower electronic states, 2 runs (125 to 136 atoms): 486 to 561 s each on 16 vCPUs (Intel Xeon).", "optB88-vdW single point on a slab in our DFT code, with a search for lower electronic states, 2 runs (125 to 136 atoms): 151 to 229 s each on 16 vCPUs (AMD EPYC).", "RPBE single point on a slab in our DFT code, with a search for lower electronic states, 2 runs (125 to 136 atoms): 248 to 285 s each on 16 vCPUs (Intel Xeon).", "rev-vdW-DF2 single point on a slab in our DFT code, with a search for lower electronic states (125 atoms): 210 s on 16 vCPUs (Intel Xeon).", "searches for saddles and their ends with a learned potential, and not DFT (136 atoms): 34 s on one shared H100.", "rev-vdW-DF2 force constants of an adsorbate by finite differences in our DFT code, 2 runs (136 atoms): 1,081 to 1,688 s each on 16 vCPUs (AMD EPYC)."]}